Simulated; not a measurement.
{"formula": "Fe5Pt6Zn", "space_group": "C2/m", "property": "relaxed structure and formation energy", "method": {"name": "r²SCAN", "program": "our DFT code", "known_error": "On magnetic metals in our tests, it missed measured formation enthalpies by 0.08 eV per atom and volumes by 2% on average. Its competing phases and elements may have used any of our builds. Put on one zero, their energies agreed within 0.13 meV per atom in nine of ten, but about one magnetic run in fifty ended in another state."}, "notes": ["A learned potential took the relaxation's first steps, and DFT finished it. No distortion of lower symmetry was looked for, except any that an order of spins or orbitals brings, so the crystal may be unstable against one.", "The values with spin–orbit coupling rest on a further run, with no atom moved and the spins started along c. All the others leave it out. In our tests on six compounds, our DFT code and VASP differed by 0.01 eV per atom on average in the coupling's effect on the formation energy.", "The hull is built from a list of measured and predicted phases of these elements, in the same method. Most of those were relaxed by a learned potential and then loosely by DFT, which in a few left the potential's cell as it was.", "In our tests the cohesive energies of 22 transition metals missed by 0.4 eV per atom on average, and a compound carries its elements' errors in proportion.", "The states at the Fermi level are averaged over about 0.1 eV.", "A label such as Fe1 counts that element's sites, in the structure's order.", "The formation energy is relative to ferromagnetic bcc Fe, fcc Pt and hcp Zn.", "Our list of phases has no other structure of this formula, so none was compared.", "r²SCAN puts the magnetic metals Cr, Fe and Co too low in energy beside many of their compounds, so one that has been made can seem unstable, most of all where that element is among its competing phases. In our tests, the formation energies of CoSb, Co₂P, Zr₂Co, HfCo₂, FeGe, FeSi and Cr₃Si lay about 0.1 to 0.2 eV per atom above measured ones, but those of Pt's alloys with Cr or Fe (CrPt₃, FePt, FePt₃ and Fe₃Pt) lay about as far below.", "r²SCAN can give a metal moments that are too large, or that the real one lacks, and can choose the wrong order."], "values": {"formation_energy_eV_per_atom": -0.378, "energy_above_hull_meV_per_atom": 12, "cohesive_energy_eV_per_atom": 5.28, "band_gap_eV": 0.0, "states_at_fermi_level_per_eV_per_atom": 0.41, "unenhanced_sommerfeld_coefficient_mJ_per_K2_per_mol_of_atoms": 0.96, "density_g_per_cm3": 14.98, "volume_Å3_per_atom": 13.99, "magnetic_order": "ferromagnetic", "kind_of_order_is_decided_in_this_method": true, "net_moment_μB_per_formula_unit": 18.18, "formation_energy_with_spin_orbit_eV_per_atom": -0.359, "band_gap_with_spin_orbit_eV": 0.0, "states_at_fermi_level_with_spin_orbit_per_eV_per_atom": 0.41, "dimensions_of_bonding": 3, "is_polar": false, "nearest_neighbours_Å": {"Fe–Fe": 2.54, "Fe–Pt": 2.63, "Pt–Zn": 2.64}, "neighbours": {"Fe1": "8 Pt (4 at 2.63 and 4 at 2.67 Å), 2 Zn at 2.78 Å and 2 Fe at 2.86 Å [cuboctahedron]", "Fe2": "4 Fe (1 at 2.54, 2 at 2.78 and 1 at 2.86 Å) and 8 Pt at 2.67 to 2.71 Å [cuboctahedron]", "Fe3": "3 Fe (1 at 2.54 and 2 at 2.78 Å), 8 Pt (4 at 2.66, 2 at 2.70 and 2 at 2.74 Å) and 1 Zn at 2.89 Å [cuboctahedron]", "Pt1": "6 Fe (2 at 2.67, 2 at 2.71 and 2 at 2.74 Å), 2 Zn at 2.68 Å and 4 Pt (1 at 2.76, 2 at 2.78 and 1 at 2.79 Å) [cuboctahedron]", "Pt2": "7 Fe at 2.63 to 2.70 Å, 1 Zn at 2.64 Å and 4 Pt (1 at 2.74, 1 at 2.77 and 2 at 2.78 Å) [cuboctahedron]", "Zn": "8 Pt (4 at 2.64 and 4 at 2.68 Å) and 4 Fe (2 at 2.78 and 2 at 2.89 Å) [cuboctahedron]"}, "lowest_mixture_of_other_formulas": [{"formula": "FePt", "space_group": "P4/mmm", "share_of_atoms": 0.833, "formation_energy_eV_per_atom": -0.341, "structure_is_from": "the Materials Project"}, {"formula": "PtZn", "space_group": "P4/mmm", "share_of_atoms": 0.167, "formation_energy_eV_per_atom": -0.632, "structure_is_from": "the Materials Project"}], "energy_above_that_mixture_meV_per_atom": 12}, "structure": {"cell": {"a": 13.252, "b": 5.553, "c": 4.573, "beta": 93.72}, "sites": [["Fe", "2a", 0, 0, 0], ["Fe", "4i", 0.1718, 0, 0.652], ["Fe", "4i", 0.3261, 0, 0.3516], ["Pt", "4h", 0, 0.2485, 0.5], ["Pt", "8j", 0.1642, 0.2493, 0.152], ["Zn", "2b", 0, 0.5, 0]], "relaxed_in": "r²SCAN", "before_relaxation": {"source": "a calculated one from the Alexandria database", "space_group": "C2/m", "cell": {"a": 13.314, "b": 5.543, "c": 4.623, "beta": 92.9}, "sites": [["Fe", "2a", 0, 0, 0], ["Fe", "4i", 0.1688, 0, 0.6596], ["Fe", "4i", 0.3277, 0, 0.3466], ["Pt", "4h", 0, 0.2485, 0.5], ["Pt", "8j", 0.1661, 0.2492, 0.16], ["Zn", "2b", 0, 0.5, 0]]}}, "run_times": {"relaxation_and_ground_state": ["The learned potential PET-OMat, first guess at the structure, which DFT may not use (12 atoms): 7 s on 4 vCPUs (AMD EPYC).", "Our DFT code, r²SCAN single point, 3 runs (12 atoms): from 18 s to 21 s (both of those: 60 k-points, spin-polarised) on 4 vCPUs (AMD EPYC), summing to 59 s.", "Our DFT code, r²SCAN single point, 38 runs (spin-polarised): from 8 s (12 atoms, 270 k-points, light settings) to 2.0 min (24 atoms, 192 k-points, light settings) on 16 vCPUs, summing to 19 min.", "Our DFT code, r²SCAN relaxation, 7 runs (spin-polarised): from 27 s (12 atoms, 216 k-points, 6 steps) to 92 s (24 atoms, 120 k-points, 8 steps) on 16 vCPUs (AMD EPYC), summing to 6.1 min.", "Our DFT code, r²SCAN single point with band energies (12 atoms, 576 k-points, bands at 320 k-points, spin-polarised): 32 s on 16 vCPUs (AMD EPYC).", "Our DFT code, r²SCAN single point with density of states (12 atoms, 135 k-points, 1,080-point k-mesh for the density of states, spin-polarised): 31 s on 16 vCPUs (AMD EPYC).", "Our DFT code, r²SCAN+SOC single point with density of states (12 atoms, 135 k-points, 1,080-point k-mesh for the density of states): 90 s on 16 vCPUs (AMD EPYC).", "Together these used 7.4 vCPU-hours."]}}